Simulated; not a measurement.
{"formula": "Rb3NpS4", "space_group": "P2/c", "property": "Mössbauer parameters", "of": {"nucleus": "237Np"}, "method": {"name": "r²SCAN+rVV10", "program": "dft", "known_error": "In our tests its isomer shifts missed 6 measured ones by 6 mm/s on average, of a range of 92."}, "notes": ["The parameters are for atoms at rest. They are calculated with harder PAW data than usual. Velocities are for the γ ray of 59.54 keV. The coupling is eQVzz, for the ground level's tabulated quadrupole moment Q of +3886 mb (Stone, IAEA, INDC(NDS)-0833, 2021).", "The isomer shift is against NpAl₂, from the density at the nucleus by a straight line that is fitted to the measured shifts of 6 sites. So few sites, of which only one is in a metal, make the known error itself unsure. The one of Np(VI) was missed by 16 mm/s when it was left out of the fit. We haven't compared this nucleus's calculated couplings with measured ones.", "Spin–orbit coupling is left out, which can move the gradients at and beside Np. In our tests it moved some heavy elements' by next to nothing, and Bi's in Bi₂Se₃ by over half.", "The gradients are those of the magnetic state, whose order, uneven filling of the orbitals or slight distortion can give a site a gradient or an asymmetry that the structure's symmetry forbids.", "The remaining notes are on the crystal's structure and ground state.", "A partly filled 5f shell has several states in r²SCAN, and a calculation can end in one that is up to 0.1 eV per atom above the lowest, with another gap and another ranking of the magnetic orders.", "The ground state's moments on neptunium are the spins alone, without the orbital moments that spin–orbit coupling brings. The real moments on neptunium, and their order, may be quite different, or they may vanish.", "r²SCAN puts the filled 5f levels of neptunium too high and the empty ones too low, so the real gap may be much wider than r²SCAN's.", "r²SCAN+rVV10 can choose the wrong magnetic order, or give one to a crystal that really has none."], "caution": "The crystal's structure or ground state is in some doubt; see the notes after the results.", "values": {"sites": {"Np": {"isomer_shift_mm_per_s": -20, "quadrupole_coupling_mm_per_s": null}}}, "structure": {"cell": {"a": 8.036, "b": 9.012, "c": 7.219, "beta": 109.18}, "sites": [["Rb", "2e", 0, 0.1071, 0.25], ["Rb", "2e", 0, 0.6128, 0.25], ["Rb", "2f", 0.5, 0.3902, 0.25], ["Np", "2f", 0.5, 0.8858, 0.25], ["S", "4g", 0.2864, 0.3119, 0.5524], ["S", "4g", 0.3186, 0.0985, 0.0023]], "relaxed_in": "r²SCAN+rVV10", "starting_structure": "a calculated one from the Alexandria database"}, "ground_state": {"method": "r²SCAN+rVV10", "program": "dft", "energy_above_hull_meV_per_atom": 44, "magnetic_order": "antiferromagnetic", "kind_of_order_is_decided_in_this_method": false}, "notes_on_the_results": {"notes": ["At Np the calculation gives a quadrupole coupling eQVzz of +2.17 mm/s, from Vzz = +1.11 along b and η = 0.91, with Vzz in 10²¹ V/m².", "No quadrupole coupling is given as a value, since the f shell may be partly filled, and this calculation can't be relied on for which of its orbitals are filled.", "No hyperfine field is given, since at Np it usually comes mostly from the 5f electrons' orbital moment, which needs spin–orbit coupling.", "The remaining notes are on the crystal's structure and ground state.", "The magnetic order is undecided, since the lowest states are too close to rank with confidence.", "The ground state's band edges weren't searched for again with spin–orbit coupling, so its gap with that may be too wide."]}, "run_times": {"this_property": ["r²SCAN+rVV10 single point with electric field gradients (32 atoms, 40 k-points, spin-polarised, 800 eV cutoff): 30 min on 16 vCPUs (Intel Xeon)."]}}